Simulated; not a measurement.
{"formula": "V5Ru6In", "space_group": "Immm", "property": "Mössbauer parameters", "of": {"nucleus": "99Ru"}, "method": {"name": "r²SCAN", "program": "dft", "known_error": "In our tests its isomer shifts missed 11 measured ones by 0.06 mm/s on average, of a range of 1.9."}, "notes": ["The parameters are for atoms at rest. Velocities are for the γ ray of 89.4 keV. The coupling is eQVzz, for the excited level's tabulated quadrupole moment Q of +231 mb (Stone, IAEA, INDC(NDS)-0833, 2021). A site's number counts its element's sites in the structure's order.", "The hyperfine field rests on the calculated magnetic order, leaves out its orbital and dipolar parts, which can be as large, and isn't given as a value. In our tests on two oxides, with parallel spins, it was 0.9 and 2.9 times the measured one.", "The isomer shift is against Ru metal, from the density at the nucleus by a straight line that is fitted to the measured shifts of 11 sites. Four of those are complex ions, which we calculated in salts of our own choice. We haven't compared this nucleus's calculated couplings with measured ones.", "Spin–orbit coupling is left out, which can move the gradients at and beside In. In our tests it moved some heavy elements' by next to nothing, and Bi's in Bi₂Se₃ by over half.", "The gradients are those of the magnetic state, whose order, uneven filling of the orbitals or slight distortion can give a site a gradient or an asymmetry that the structure's symmetry forbids.", "Where the asymmetry is near 1, the signs and Vzz's axis say little.", "The remaining notes are on the crystal's structure and ground state.", "r²SCAN can give a metal moments that are too large, or that the real one lacks, and can choose the wrong order."], "structure": {"cell": {"a": 4.266, "b": 6.112, "c": 12.827}, "sites": [["V", "2a", 0, 0, 0], ["V", "4i", 0, 0, 0.3342], ["V", "4j", 0.5, 0, 0.1691], ["Ru", "4h", 0, 0.2669, 0.5], ["Ru", "8l", 0, 0.2399, 0.1712], ["In", "2d", 0.5, 0, 0.5]], "relaxed_in": "r²SCAN", "starting_structure": "a calculated one from the Alexandria database"}, "values": {"sites": {"Ru1": {"isomer_shift_mm_per_s": -0.14, "quadrupole_coupling_mm_per_s": 0.11, "Vzz_1e21_V_per_m2": 1.45, "asymmetry": 0.89, "Vzz_axis": "along c", "contact_hyperfine_field_T": null}, "Ru2": {"isomer_shift_mm_per_s": -0.05, "quadrupole_coupling_mm_per_s": 0.06, "Vzz_1e21_V_per_m2": 0.79, "asymmetry": 0.17, "Vzz_axis": "along b", "contact_hyperfine_field_T": null}}, "mean_isomer_shift_mm_per_s": -0.08}, "ground_state": {"method": "r²SCAN", "program": "dft", "energy_above_hull_meV_per_atom": 44, "magnetic_order": "ferromagnetic"}, "notes_on_the_results": {"notes": ["At Ru1 the calculation gives a contact hyperfine field of −1.6 T, counted as positive along the crystal's net spin moment.", "At Ru2 the calculation gives a contact hyperfine field of −4.5 T, counted as positive along the crystal's net spin moment.", "By Löwdin's projections, Ru1's d orbitals hold 7.42 electrons, and dxy + dx²−y² − (dxz + dyz)/2 − dz² is +0.06, with z along the axis of Vzz; Ru2's d orbitals hold 7.37 electrons, and dxy + dx²−y² − (dxz + dyz)/2 − dz² is −0.01, with z along the axis of Vzz. These counts move charge from anions to cations, so they compare only between sites with like neighbours, and to about 0.03 electron. A positive imbalance makes Vzz more positive, but uneven p orbitals, which aren't counted, often outweigh it."]}, "run_times": {"this_property": ["r²SCAN single point with electric field gradients, 2 runs (12 atoms, spin-polarised): 64 s (540 k-points) and 83 s (1,125 k-points) on 16 vCPUs (Intel Xeon).", "r²SCAN single point (12 atoms, 512 k-points, spin-polarised): 66 s on 16 vCPUs (Intel Xeon).", "Together these used 57 vCPU-minutes."]}}